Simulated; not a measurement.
{"formula": "B4C", "space_group": "Cm", "property": "a calculation that gave no result", "of": {"calculation": "a search for hops in a learned potential", "settings": {"ion": "C", "by": "interstitial"}}, "method": {"name": "a search for hops in a learned potential, for the crystal as relaxed in r²SCAN", "program": "UPET 0.3.1, and the DFT code"}, "notes": ["The remaining notes are on the crystal's structure and ground state.", "The gap in r²SCAN is typically 20 to 30% too narrow, by our tests."], "structure": {"cell": {"a": 8.753, "b": 5.594, "c": 5.045, "beta": 118.8}, "sites": [["B", "2a", 0, 0, 0], ["B", "2a", 0.1852, 0, 0.6568], ["B", "2a", 0.3834, 0, 0.6312], ["B", "2a", 0.6939, 0, 0.8083], ["B", "4b", 0.0249, 0.1625, 0.324], ["B", "4b", 0.1327, 0.2568, 0.1185], ["B", "4b", 0.2509, 0.2543, 0.5141], ["B", "4b", 0.3566, 0.161, 0.304], ["C", "2a", 0.1965, 0, 0.9944], ["C", "2a", 0.5729, 0, 0.9232], ["C", "2a", 0.8177, 0, 0.701]], "relaxed_in": "r²SCAN", "starting_structure": "a calculated one from the Alexandria database"}, "ground_state": {"method": "r²SCAN", "program": "dft", "energy_above_hull_meV_per_atom": 0, "magnetic_order": "none"}, "notes_on_the_results": {"notes": ["No barrier is given for interstitial C, since the search in the learned potential failed to reach the saddle of a hop that may decide the barrier, and a second search, in PET-OMat, gave no sound path either. So DFT had no sound path to calculate. The search ran in the learned potential PET-MAD, in a supercell of 60 atoms that repeats every 7.5 Å, with the crystal's lattice held. The interstitial and its saddles were then relaxed again in a cell of 300 atoms (13.3 Å), whose energies are given. The potential has no notion of charge. The interstitial can rest in several forms. Form A is at (0.88, 0.19, 0.20), with 3 B at 1.42 to 1.54 Å. Form B, which is as low, is at (0.70, 0.39, 0.83), with 2 B at 1.41 to 1.55 Å and 1 C at 1.36 Å. Form C, which is 0.09 eV higher, is at (0.00, 0.32, 0.42), with 3 B at 1.42 to 1.54 Å. Form D, which is 0.48 eV higher, is at (0.70, 0.33, 0.00), with 4 B at 1.55 to 1.77 Å and 1 C at 1.42 Å. Form E, which is 0.63 eV higher, is at (0.01, 0.27, 0.23), with 3 B at 1.41 to 1.64 Å. Form F, which is 0.80 eV higher, is at (0.18, 0.26, 0.62), with 4 B at 1.44 to 1.58 Å and 1 C at 1.75 Å. Energies are counted from the interstitial's lowest form. The interstitial's lowest hops are one from form D to form D, in which 2 atoms move together, by 0.96 and 0.96 Å, with its saddle at 0.83 eV; one from form C to form C, of 2.00 Å along b, at 1.21 eV; one from form C to form F, of 3.52 Å, at 1.41 eV; one from form C to form E, of 1.05 Å, at 1.51 eV; one from form A to form A, of 2.11 Å along b, at 1.59 eV. Of 80 candidate hops, 10 were followed to a saddle. As the potential relaxes them, without DFT, the hops that it followed to a saddle cross the crystal along b at 1.64 eV, which is at best an upper limit. That figure doesn't count as a value. Halfway along, and roughly relaxed by the potential in the smaller cell, 2 hops whose saddles weren't reached lie at 0.46 eV (though its saddle is probably over 0.59) and 0.51 eV (though its saddle is probably over 0.59). The search broke down there, so that is no result. Every barrier, place, length and energy here, but the perfect crystal's, comes from structures that the learned potential relaxed and DFT didn't. Fixed settings of the search for hops, unless a run says otherwise: BFGS relaxes the defect's forms to 0.015 eV/Å or for 150 steps, whichever comes first. A band starts with 5 to 9 images between its ends, and has springs of 1 eV/Å² and the improved tangent. FIRE moves it to 0.3 eV/Å or for 25 steps, and then, with its top image climbing and looser limits for the others, to 0.04 eV/Å or for 80 steps. A band that passes a resting place is split there. A top image that hasn't settled is then moved on its own, by BFGS. A hop is given up if its ends relax to other places, if over 0.12 eV/Å is left on its top image, or if an atom jumps over 2.2 Å between images. In a larger cell BFGS relaxes each form and saddle to 0.01 eV/Å or for 110 steps, with a saddle kept from moving along its band. Any band still running 120 minutes into the search is stopped, and so is any relaxation at 180 minutes. Within one search, any second potential only recalculates the energies, with no atom moved, and its figures aren't given here."]}, "run_times": {"this_calculation": ["The learned potential PET-MAD, relaxations and nudged elastic bands for an interstitial's hops (61 atoms, at least 10 paths, minima and saddles relaxed again with 301 atoms): 2.1 h on 16 vCPUs (AMD EPYC).", "The learned potential PET-OMat, relaxations and nudged elastic bands for an interstitial's hops (61 atoms, at least 23 paths, minima and saddles relaxed again with 301 atoms): 2.0 h on 16 vCPUs (Intel Xeon).", "Together these used 66 vCPU-hours."]}}